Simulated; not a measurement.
{"formula": "Li3BN2", "space_group": "P2_1/c", "property": "orbital make-up of the electronic states", "method": {"name": "r²SCAN, with Löwdin's projections of the states", "program": "our DFT code", "known_error": "In our tests on 61 crystals, our DFT code and VASP agreed within 0.05 eV on a centre and 1 point on a share nine times in ten, but another choice of orbitals often changes a share by 10 to 60% of itself, and typically moves a centre by 0.1 eV, or by 0.3 for an early metal's d and 0.7 for a metal's p."}, "notes": ["Our DFT code projects the states on free atoms' orbitals, made orthogonal by Löwdin's method, and our own script averages over energy, so counts and shares are approximate.", "A shell's centre is the mean energy of the middle 80% of its filled states, over all its element's atoms, and its marks are the means around their 10% and 90% points. Its count includes its share of the bonds, so a formally empty shell has one too.", "What a shell has below the lowest energy that is counted, as in the 2s bands of N, O and F, is left out, so its count can be short.", "Energies are from the valence-band top, and states are counted down to −12 eV. A shell may have gaps between its marks, so its centre is a mean and needn't be a level. Weight in a distant band can pull a mark far out, and the centre too.", "The shares of the highest filled and the lowest empty state are means over any states that are degenerate with them. Those within 0.3 eV can differ, since a flatter band nearby can outweigh that state.", "The remaining notes are on the crystal's structure and ground state.", "The gap in r²SCAN is typically 20 to 30% too narrow, by our tests."], "caution": "Some of these results are doubtful; see the notes after them.", "structure": {"cell": {"a": 5.105, "b": 7.039, "c": 6.722, "beta": 112.85}, "sites": [["Li", "4e", 0.2428, 0.2078, 0.3136], ["Li", "4e", 0.2487, 0.5126, 0.1247], ["Li", "4e", 0.2503, 0.5167, 0.5012], ["B", "4e", 0.2851, 0.6803, 0.8239], ["N", "4e", 0.0652, 0.5618, 0.7813], ["N", "4e", 0.4938, 0.2032, 0.1338]], "relaxed_in": "r²SCAN", "starting_structure": "a calculated one from the Materials Project"}, "values": {"filled_shells": {"B 2p": {"electrons_per_atom": 1.6, "centre_eV": -3.31, "lower_mark_eV": -4.4, "upper_mark_eV": -2.4}, "N 2p": {"electrons_per_atom": 4.5, "centre_eV": -2.37, "lower_mark_eV": -4.4, "upper_mark_eV": -0.5}}, "shares_within_0.3_eV_of_the_valence_band_top_percent": {"N 2p": 96, "B 2p": 1, "the rest": 4}, "shares_within_0.3_eV_of_the_conduction_band_bottom_percent": {"B 2p": 21, "N 2p": 14, "the rest": 65}, "shares_of_the_highest_filled_state_percent": {"N 2p": 96, "the rest": 4}, "shares_of_the_lowest_empty_state_percent": {"B 2p": 6, "N 2p": 3, "the rest": 91}}, "ground_state": {"method": "r²SCAN", "program": "our DFT code", "energy_above_hull_meV_per_atom": 0, "magnetic_order": "none"}, "notes_on_the_results": {"notes": ["The rest of the states lies in shells that aren't named, such as most elements' outer s, or in no orbital, as between the atoms. At the conduction-band bottom it is so large that the named shells are a poor description. Most metals' empty p shells aren't projected on, so their neighbours' counts and shares take in part of that weight."]}, "run_times": {"this_property": ["Our DFT code, r²SCAN single point with density of states (24 atoms, 96 k-points, 864-point k-mesh for the density of states): 28 s on 16 vCPUs (AMD EPYC)."]}}